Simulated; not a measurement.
{"formula": "Ga2Se3", "space_group": "Cc", "property": "point defect", "of": {"defect": "interstitial Se"}, "method": {"name": "r²SCAN supercell at one k-point, searched from several starting structures in PBEsol, corrected for its size, and set against HSE06's band edges", "program": "VASP 6.6.1, with our DFT code for the band edges and the permittivity, and pydefect 0.10.1 for the correction", "known_error": "This sort of defect wasn't checked systematically, but donors' levels deeper than 0.1 eV were 0.4 eV from measured ones on average, and anion vacancies' 0.6 eV; formation energies were 0.5 eV off for Schottky and Frenkel pairs, nearly all in halides, and a like calculation of neutral oxygen vacancies was 0.8 eV off."}, "notes": ["Charges from +2 to −2 were calculated, in a supercell of 50 atoms whose images lie 10.9 Å apart. There, at one mean-value k-point, away from Γ, VASP relaxed 19 defect structures with PBEsol, and then, with r²SCAN, the best at each charge that the defect held. A relaxation stops, often at its first step in the second functional, once it is predicted to gain under 4 meV more in the first or 8 meV in the second, and that gain is counted. One that runs out of steps may have up to 50 meV left. The size correction (after Kumagai and Oba) uses a static permittivity of 9.5 to 12.0 by axis.", "The remaining notes are on the crystal's structure and ground state.", "The gap in r²SCAN is typically 20 to 30% too narrow, by our tests."], "caution": "Some of these results are doubtful; see the notes after them.", "structure": {"cell": {"a": 6.727, "b": 11.829, "c": 6.696, "beta": 108.6}, "sites": [["Ga", "4a", 0, 0.085, 0], ["Ga", "4a", 0.032, 0.2514, 0.5036], ["Se", "4a", 0.1342, 0.4146, 0.3631], ["Se", "4a", 0.145, 0.2565, 0.8898], ["Se", "4a", 0.1617, 0.0782, 0.3849]], "relaxed_in": "r²SCAN", "starting_structure": "a measured one from the Crystallography Open Database"}, "values": {"host_band_gap_eV": 2.11, "stable_charges": [2, 1, 0, -2], "further_charges_may_be_stable": true, "transition_levels": [{"charges": "+2/+1", "above_valence_band_eV": 0.44, "below_conduction_band_eV": 1.67}, {"charges": "+1/0", "above_valence_band_eV": 0.54, "below_conduction_band_eV": 1.57}, {"charges": "0/-2", "above_valence_band_eV": 1.99, "below_conduction_band_eV": 0.12}], "formation_energy_with_fermi_level_at_valence_band_top_eV": {"+2": 0.81, "+1": 1.25, "0": 1.78, "-2": 5.76}, "formation_energy_with_fermi_level_in_mid_gap_eV": 1.78, "growth_for_these_energies": {"favours_the_defect": "most", "chemical_potentials_from_elements_at_0_K_eV": {"Se": 0.0}, "in_equilibrium_with": ["elemental Se"]}, "opposite_growth": {"chemical_potentials_from_elements_at_0_K_eV": {"Se": -0.73}, "in_equilibrium_with": ["solid Ga₇Se₁₀ (structure by analogy)"], "adds_to_formation_energy_eV": 0.73}, "unpaired_electrons": {"+2": 0, "+1": 1, "0": 0, "-2": 0}, "capture_of_a_carrier": {"charge_before": 1, "captures": "electron", "zero_phonon_line_eV": 1.57, "relaxation_energy_eV": 0.59, "mean_phonon_energy_meV": 16, "huang_rhys_factor": 36.6, "classical_barrier_to_nonradiative_capture_eV": 0.41, "emission_peak_if_radiative_eV": 0.98, "emission_width_at_300_K_eV": 0.42}}, "ground_state": {"method": "r²SCAN", "program": "our DFT code", "energy_above_hull_meV_per_atom": 0, "magnetic_order": "none"}, "notes_on_the_results": {"notes": ["Aligned by the mean electrostatic potential, HSE06's valence-band top lies 0.29 eV below r²SCAN's, and its conduction-band bottom 0.22 eV above r²SCAN's, whose gap is 1.60 eV with the supercell's settings. Unless it is said below, a deep level stays put while those edges move, so its depth changes by that edge's shift.", "The level (0/−2) is where those two charges cross, but the charge −1 may be stable between them, since not every starting structure settled in the search for a distortion that traps its hole. The charge of 0 may not be stable at all, since the state at a charge of −1 may lie lower.", "At a charge of −2, it has 3 Ga at 2.37 to 2.50 Å, and one Se atom has moved 1.4 Å away from it. At a charge of 0, it has 2 Ga at 2.54 to 3.01 Å and 2 Se at 2.59 Å, and 2 Se atoms have moved 0.6 to 0.8 Å away from it. At a charge of +1, with one unpaired electron and 57% of the atoms' spin on one Se, it has 3 Se at 2.53 to 3.00 Å and 1 Ga at 3.06 Å. At a charge of +2, it has 3 Se at 2.48 to 2.59 Å, and 3 Se atoms have moved 0.6 to 0.7 Å off their sites.", "At a charge of +1 the defect can capture an electron from the conduction-band bottom, which frees 1.57 eV. The atoms then move, by 6.2 amu^½ Å in mass-weighted distance, and give 0.59 eV to phonons, so the emission peaks at 0.98 eV. Of that relaxation, 0.08 eV is the correction for the cell's size, mostly for the ions' polarisation beyond it. The motion and its forces are only those within the cell. By the forces that set off that motion, the phonons' mean energy is 16 meV, and so the Huang–Rhys factor is 37. That makes the band 0.23 eV wide at half its height in the cold, and 0.42 eV at 300 K. The two states' parabolas cross 0.41 eV up, which is the classical barrier to capture without light. Any error in HSE06's gap passes into these energies. Stiff modes rule the phonons' mean energy, so the Huang–Rhys factor is a lower bound. In our tests in GaN, this method's emission peaks were 0.15 to 0.9 eV too low.", "Not every starting structure settled in the search for a distortion that traps a hole at a charge of −2, so a lower state at a charge of −1 may have been missed.", "These further numbers aren't settled. A state at a charge of −1 isn't counted, since a carrier might trap itself more deeply. If it is counted, then by r²SCAN's own states, at +2, +1, 0, −1 and −2, the metastable (−1/−2) lies 0.78 eV below the conduction-band bottom. A carrier in a wide orbital is counted from its band edge there, and moves with it from r²SCAN to HSE06. The energy of an electron in a wide orbital depends on the cell. At its one k-point, the perfect crystal's lowest empty level lies 0.67 eV above the conduction-band bottom. At a charge of −1 the search for a trapped hole found one that is bound by 1.48 eV, but only 24% of it lies on its leading atom.", "The level (0/−2) lies inside r²SCAN's own conduction band, and would leave the gap if it moved with that edge to HSE06's. The charge +1 is stable by only 0.05 eV, which is within this method's error, so it may not be stable at all. Each charge's spin was chosen in PBEsol, at a k-point that splits degenerate levels, so a higher one may be the true one. Only its likeliest places were calculated, so a lower one may have been missed. Only the nearest neighbours are listed, so longer bonds may be left out.", "The remaining notes are on the crystal's structure and ground state.", "Only estimates put some other structures of this formula higher, so one may still be lower. They rest partly on a stored DFT result in VASP's r²SCAN, shifted by a fit to the scale of our DFT code's r²SCAN, and partly on a structure that a learned potential relaxed, and DFT didn't."]}, "run_times": {"this_property": ["Our DFT code, r²SCAN single point (10 atoms, 36 k-points): 5 s on 4 vCPUs (AMD EPYC 9R05).", "Our DFT code, HSE06 single point with band energies (10 atoms, 36 k-points, bands at 1 k-point): 69 s on 16 vCPUs (AMD EPYC).", "Our DFT code, r²SCAN single point with band energies (10 atoms, 80 k-points, bands at 4 k-points): 47 s on 4 vCPUs (Intel Xeon).", "Our DFT code, r²SCAN DFPT Γ-point phonons, permittivity and Born charges with their ground state (10 atoms, 4×4×4 k-mesh, 6×6×6 k-mesh for the density and further k-points of its own for the field's response): 2.1 min on 16 vCPUs (AMD EPYC).", "pydefect, finite-size charge corrections, 30 runs: 1 to 4 s each on 4 vCPUs, summing to 80 s.", "Its runs, timed or not, include those on the perfect crystal, and any on an element, but not those behind its hull of competing phases."]}}